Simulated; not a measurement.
{"formula": "La2Ni4SbAs3", "space_group": "P-4m2", "property": "Mössbauer parameters", "of": {"nucleus": "121Sb"}, "method": {"name": "r²SCAN", "program": "dft", "known_error": "In our tests its isomer shifts missed 16 measured ones by 0.5 mm/s on average, and its quadrupole couplings missed 83 measured ones of various elements, three of them Sb's, by 10% in the median."}, "notes": ["The parameters are for atoms at rest. Velocities are for the γ ray of 37.13 keV. The coupling is eQVzz, for the ground level's tabulated quadrupole moment Q of −543 mb (Stone, IAEA, INDC(NDS)-0833, 2021).", "The isomer shift is against InSb, from the density at the nucleus by a straight line that is fitted to the measured shifts of 16 sites. In our tests that line put InSb itself at +0.47 mm/s, and not at zero. How well it ranks similar crystals hasn't been tested.", "Spin–orbit coupling is left out, which can move the gradients at and beside Sb. In our tests it moved some heavy elements' by next to nothing, and Bi's in Bi₂Se₃ by over half."], "structure": {"cell": {"a": 4.299, "c": 9.644}, "sites": [["La", "2g", 0, 0.5, 0.2343], ["Ni", "1a", 0, 0, 0], ["Ni", "1b", 0.5, 0.5, 0], ["Ni", "2g", 0, 0.5, 0.6285], ["Sb", "1c", 0.5, 0.5, 0.5], ["As", "1d", 0, 0, 0.5], ["As", "2g", 0, 0.5, 0.8766]], "relaxed_in": "r²SCAN", "starting_structure": "a calculated one from the Alexandria database"}, "values": {"sites": {"Sb": {"isomer_shift_mm_per_s": 0.47, "quadrupole_coupling_mm_per_s": 9.43, "Vzz_1e21_V_per_m2": -21.5, "asymmetry": 0, "Vzz_axis": "along c"}}}, "ground_state": {"method": "r²SCAN", "program": "dft", "energy_above_hull_meV_per_atom": 49, "magnetic_order": "none"}, "notes_on_the_results": {"notes": ["By Löwdin's projections, Sb's valence shell holds 1.59 s and 3.46 p electrons, of which the p orbital along the axis of Vzz holds 1.30 electrons, and the two across it 1.08 each on average. These counts move charge from anions to cations, so they compare only between sites with like neighbours, and to about 0.03 electron. In our tests such counts followed large changes of a gradient, but not always those of about 10%. In a few test crystals an s electron was worth about −19 mm/s of shift, and a p electron +1."]}, "run_times": {"this_property": ["r²SCAN single point with electric field gradients (10 atoms, 2,250 k-points): 44 s on 16 vCPUs (AMD EPYC).", "r²SCAN single point with electric field gradients (10 atoms, 1,024 k-points): 93 s on 4 vCPUs (AMD EPYC).", "r²SCAN single point (10 atoms, 486 k-points): 59 s on 4 vCPUs (AMD EPYC).", "Together these used 22 vCPU-minutes."]}}